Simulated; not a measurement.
{"formula": "KPrO2", "space_group": "R-3m", "property": "infrared spectrum", "method": {"name": "r²SCAN, from the harmonic vibrations at Γ and the Born charges", "program": "our DFT code", "known_error": "In our tests of r²SCAN on 200 measured infrared and Raman lines of 41 crystals, half of the frequencies were within 1.6% and nine in ten within 7%, soft ones worst, but no intensity was compared with a measurement; none of those tests used our PAW files with 4f in the core."}, "notes": ["By symmetry, the optical modes are A1g + Eg, seen in Raman spectra alone; and 2A2u + 2Eu, seen in infrared spectra alone.", "Only a few kinds of bond are examined in naming a mode's motion, so it may also stretch others.", "The lines are at their harmonic, transverse frequencies. Stability away from Γ wasn't calculated. Intensities are areas, averaged over directions and for a mole of the formula as it's written. A relative one has the largest as 100, and is null where symmetry forbids the line. Brackets give the direction of the field that is absorbed. Only the main shares of the kinetic energy are given.", "The remaining notes are on the crystal's structure and ground state.", "Pr is calculated as trivalent, with its 4f electrons held in the core, so their moment and levels are left out. Its PAW file is pslibrary's, regenerated with an added f projector that was set by agreement with VASP.", "Pr's filled 4f level can really lie above the anions' bands, and narrow the gap greatly.", "The gap in r²SCAN is usually too narrow, unless a real 4f level lies inside it."], "caution": "The crystal's structure or ground state is in some doubt; see the notes after the results.", "structure": {"cell": {"a": 3.663, "c": 18.761}, "sites": [["K", "3a", 0, 0, 0], ["Pr", "3b", 0, 0, 0.5], ["O", "6c", 0, 0, 0.2316]], "relaxed_in": "r²SCAN", "starting_structure": "a measured one from the Crystallography Open Database"}, "values": {"infrared_active_lines": 4, "strongest_line_cm-1": 216, "its_intensity_km_per_mol": 2156, "total_intensity_km_per_mol": 2723, "highest_polar_longitudinal_frequency_cm-1": 496, "lines": [{"frequency_cm-1": 94, "symmetry": "Eu (⊥ c)", "relative_intensity": 0, "raman_active": false, "kinetic_energy": "K 80%, Pr 20%"}, {"frequency_cm-1": 180, "symmetry": "A2u (∥ c)", "relative_intensity": 8, "raman_active": false, "kinetic_energy": "K 78%"}, {"frequency_cm-1": 216, "symmetry": "Eu (⊥ c)", "relative_intensity": 100, "raman_active": false, "kinetic_energy": "O 85%", "motion": "stretches Pr–O"}, {"frequency_cm-1": 310, "symmetry": "A2u (∥ c)", "relative_intensity": 19, "raman_active": false, "kinetic_energy": "O 71%, Pr 25%"}, {"frequency_cm-1": 335, "symmetry": "Eg", "relative_intensity": null, "raman_active": true, "kinetic_energy": "O 100%", "motion": "stretches Pr–O"}, {"frequency_cm-1": 441, "symmetry": "A1g", "relative_intensity": null, "raman_active": true, "kinetic_energy": "O 100%"}]}, "ground_state": {"method": "r²SCAN", "program": "our DFT code", "energy_above_hull_meV_per_atom": 0, "magnetic_order_without_4f_moments": "none"}, "notes_on_the_results": {"notes": ["The Born charges, as means over directions and each element's atoms, are 1.17 for K, 3.79 for Pr and −2.48 for O. A line's dipole needn't follow from the mean Born charges, since their principal values run from 2.47 to 4.45 for Pr.", "The remaining notes are on the crystal's structure and ground state.", "Learned potentials relaxed some other structures of this formula and put them higher, and DFT didn't calculate them, so one may still be lower."]}, "run_times": {"this_property": ["Our DFT code, r²SCAN DFPT Γ-point phonons, permittivity and Born charges with their ground state (4 atoms, 196 k-points, 256-point k-mesh for the field's response in a reduced basis, 672-point k-mesh for the sum of the electric susceptibility): 2.1 min on 4 vCPUs (AMD EPYC)."]}}